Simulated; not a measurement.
{"material": "amorphous SiO₂/largely crystalline HfO₂ with an oxide layer of 50% Ba and 50% In, at 3.6×10¹⁴ cations/cm²", "family": "thinner and thicker dipole layers between amorphous silica and largely crystalline hafnia", "design": {"dopant": "Ba", "codopant": "In", "share": 50, "cations": 4}, "added_cations_1e14_per_cm2": {"Ba": 1.81, "In": 1.81}, "method": "Learned potentials made this structure. NEP89 quenched the two films, and PET-MAD relaxed them, and then, with every mass set to 25 u, melted the middle of the stack at 5000 K, held it at 3200 K for 4.5 ps, cooled it to 1400 K in 9 ps and then to 100 K, and relaxed it. r²SCAN at 500 eV (PAW, Γ point, dipole correction) then relaxed it for up to 12 steps, towards 0.12 eV/Å. Atoms tagged 0 stayed where the potentials put them, and those tagged 2 moved as one body. The undoped stacks' and crystalline oxides' values were calculated beforehand in the DFT code, with the same PAW files. A threshold shift is the vacuum step of a blank, which is the same stack with a layer of HfO₂, less this stack's. The blank's layer has as many cations as this one. What HSE06 adds to the blank is taken from a blank with eight. No cell was tested for whether bonds still join the silica to the hafnia.", "check_against_measurements": "At this dose the method failed its check. With La, Al and Y, mean shifts from the blank were 0.165 V off, where predicting no shift gives 0.166, though the three came out in the measured order. From the stack with no layer, which wasn't the check's zero, they were 0.05 V off. The measured values were interpolated or scaled from other doses, and the other elements and quantities are unchecked at this one. No measured shift was compared for Ba. No measured shift was compared for In.", "limits": "There is no silicon channel, gate metal or fixed charge, and the layer was put at the interface by hand. The potentials have no explicit long-range electrostatics. PET-MAD's energies favour large dipoles more than r²SCAN's do, so it probably exaggerates differences between layers. The slab's free faces can set its gap. The melt's height is fixed by an assumed volume for each oxide, which the added thickness mostly repeats.", "note": "This is one small glass. Its step scatters from glass to glass by 0.6 to 1.2 V, depending on the layer, so only the mean of many is a prediction. A state's shares are as the DFT code divides it among the atoms, and another division would give other shares.", "zero_of_the_shifts": "The blank only adds HfO₂ to HfO₂, which should shift nothing, yet its vacuum step lies 0.21 ± 0.05 V from that of the stack with no layer, for an unknown cause. So the zero of these shifts is unsure by about that much, and those from the blank were mostly more negative than the measured ones.", "threshold_shift_of_all_cells_V": {"mean": -0.468, "standard_error": 0.082, "cells": 128, "mean_from_the_stack_with_no_layer": -0.255}, "r2SCAN": {"vacuum_step_hafnia_less_silica_eV": 0.279, "slab_gap_eV": 3.042, "highest_filled_state_shares": {"Si": 0.0, "O": 0.95, "Hf": 0.05, "Ba": 0.0, "In": 0.0}, "lowest_empty_state_shares": {"Si": 0.04, "O": 0.51, "Hf": 0.13, "Ba": 0.01, "In": 0.31}, "threshold_shift_V": -1.613, "largest_force_left_eV_per_angstrom": 0.112, "dopants": {"Ba": {"effective_coordination_number": 5.58, "oxygen_bond_angstrom": 2.681, "share_of_its_oxygens_on_Si": 0.73, "share_of_its_oxygens_on_Hf": 0.45}, "In": {"effective_coordination_number": 5.33, "oxygen_bond_angstrom": 2.168, "share_of_its_oxygens_on_Si": 0.5, "share_of_its_oxygens_on_Hf": 0.9}}, "Si_O_Si_bridges": 40, "oxygens_on_one_Si": 16, "O_O_bonds": 0}, "structure_from_the_learned_potentials": {"cell_angstrom": [10.5, 10.5, 28.0], "elements": "Si O O Si Si O O O O Si O O O Si O Si O Si O O O O Si O Si Si Si Si O O Si O O O Si Si Si Si O O O O Si O O O Si O O O O O O O O Si O O O O O O O O O Si O Si O Si O Si O O O Hf O O Hf O Hf Hf Hf O O Hf Hf O Hf O O O Hf O Hf O O O O O Hf Hf O O Hf O Hf O O O O O O Hf Hf O O Hf O O O O O Hf O Hf O O O Hf O Hf O O O Hf Hf O O Hf O O O O O Ba O O Ba In O O In", "tags": "011110101110101011011100011100110011010010000101001111111101111000100001212211212121211222211211112122212211112111122122121122222212211212112121111111111", "positions_angstrom": [[6.169, 8.598, 8.471], [0.155, 0.032, 12.04], [0.511, 5.289, 10.648], [9.476, 9.959, 11.023], [8.014, 6.138, 12.022], [3.147, 6.063, 6.712], [3.248, 5.06, 10.507], [7.966, 6.501, 5.969], [5.376, 8.397, 9.885], [3.178, 2.008, 13.768], [8.401, 8.252, 15.256], [3.481, 0.656, 8.132], [3.729, 5.976, 13.352], [1.668, 5.991, 7.402], [5.936, 10.234, 11.877], [1.436, 3.488, 6.103], [8.033, 1.448, 12.814], [7.21, 0.026, 12.858], [7.749, 8.847, 8.663], [8.961, 6.534, 18.265], [5.157, 1.407, 10.094], [2.081, 7.186, 11.529], [9.06, 3.06, 6.449], [9.16, 4.525, 7.093], [2.323, 1.757, 8.32], [9.987, 4.104, 11.005], [3.137, 7.361, 12.73], [1.978, 5.975, 10.388], [2.502, 4.258, 5.09], [5.231, 5.897, 5.312], [8.744, 7.785, 9.433], [9.034, 6.638, 13.174], [0.892, 1.212, 8.841], [1.892, 6.64, 8.882], [4.87, 9.237, 11.19], [9.352, 7.089, 14.716], [6.396, 6.218, 6.456], [3.559, 5.02, 14.663], [6.425, 4.864, 7.393], [9.197, 1.808, 7.482], [10.492, 3.243, 12.277], [5.918, 7.503, 7.312], [6.14, 3.351, 6.816], [2.119, 2.193, 6.767], [5.834, 2.175, 7.886], [2.798, 2.292, 9.846], [3.899, 4.96, 5.74], [4.507, 8.098, 12.254], [10.445, 3.09, 5.508], [4.702, 3.563, 6.067], [2.388, 5.646, 15.584], [3.512, 10.178, 10.936], [9.772, 3.157, 9.695], [8.519, 4.688, 11.416], [6.56, 6.004, 12.623], [3.688, 1.304, 10.814], [3.834, 1.98, 12.265], [9.115, 0.665, 9.982], [7.493, 2.953, 5.934], [0.357, 7.688, 14.589], [7.988, 7.039, 10.642], [9.917, 8.679, 10.136], [6.632, 10.273, 14.354], [9.209, 6.753, 8.3], [0.376, 6.528, 6.482], [5.028, 0.92, 8.55], [8.311, 9.536, 12.09], [9.854, 1.72, 8.965], [5.696, 10.062, 8.05], [9.309, 6.097, 6.852], [1.32, 4.409, 7.463], [9.033, 5.215, 17.264], [7.324, 10.131, 21.092], [6.677, 2.063, 16.658], [2.071, 2.396, 22.858], [5.575, 3.767, 21.382], [7.082, 9.554, 17.151], [0.154, 8.671, 17.096], [3.826, 6.351, 22.485], [1.894, 3.731, 19.264], [2.074, 3.766, 21.385], [5.517, 4.731, 17.438], [9.074, 9.017, 21.385], [5.974, 1.049, 19.056], [5.577, 5.205, 22.909], [7.471, 2.315, 18.603], [1.845, 7.799, 16.087], [7.323, 7.605, 20.901], [0.326, 6.352, 22.485], [0.321, 7.604, 20.901], [9.074, 7.647, 22.858], [4.223, 0.412, 17.351], [2.495, 1.088, 16.545], [5.576, 10.456, 22.908], [9.992, 1.599, 13.215], [2.098, 1.167, 18.555], [9.033, 8.891, 19.258], [9.225, 1.208, 17.891], [2.071, 7.646, 22.86], [1.293, 2.695, 16.682], [2.073, 9.016, 21.386], [7.326, 6.352, 22.484], [3.819, 7.604, 20.902], [4.967, 5.005, 15.463], [0.324, 1.103, 22.483], [0.324, 10.13, 21.095], [0.288, 2.442, 18.612], [6.216, 6.64, 17.588], [3.844, 5.622, 18.255], [1.848, 9.892, 15.823], [0.32, 2.354, 20.899], [3.826, 3.186, 17.302], [2.637, 8.298, 13.941], [0.186, 7.714, 18.816], [7.257, 8.025, 18.606], [9.074, 10.455, 22.908], [3.818, 2.354, 20.899], [2.106, 4.551, 17.46], [0.326, 4.881, 21.095], [2.075, 10.454, 22.909], [3.706, 8.073, 16.748], [5.572, 2.397, 22.854], [1.469, 6.551, 17.727], [3.801, 7.606, 18.673], [2.077, 5.204, 22.91], [3.825, 1.103, 22.483], [9.072, 2.397, 22.854], [3.825, 4.88, 21.095], [5.572, 7.647, 22.857], [9.075, 3.768, 21.383], [7.65, 4.331, 17.409], [7.325, 1.104, 22.481], [3.824, 10.13, 21.095], [10.406, 4.398, 17.579], [9.08, 3.305, 19.383], [5.574, 9.018, 21.384], [4.206, 1.888, 18.887], [7.32, 2.356, 20.898], [5.66, 3.572, 19.156], [5.849, 0.441, 16.192], [9.076, 5.206, 22.908], [5.467, 8.63, 19.269], [7.325, 4.883, 21.093], [2.087, 8.558, 19.268], [1.683, 1.36, 13.774], [5.356, 4.299, 11.216], [9.878, 0.393, 14.796], [4.026, 1.25, 14.921], [5.969, 7.472, 14.813], [9.123, 9.983, 16.543], [3.124, 3.583, 14.092], [9.203, 5.788, 15.71], [1.023, 9.682, 13.909]]}, "structure_after_r2SCAN": {"cell_angstrom": [10.5, 10.5, 28.0], "elements": "Si O O Si Si O O O O Si O O O Si O Si O Si O O O O Si O Si Si Si Si O O Si O O O Si Si Si Si O O O O Si O O O Si O O O O O O O O Si O O O O O O O O O Si O Si O Si O Si O O O Hf O O Hf O Hf Hf Hf O O Hf Hf O Hf O O O Hf O Hf O O O O O Hf Hf O O Hf O Hf O O O O O O Hf Hf O O Hf O O O O O Hf O Hf O O O Hf O Hf O O O Hf Hf O O Hf O O O O O Ba O O Ba In O O In", "tags": "011110101110101011011100011100110011010010000101001111111101111000100001212211212121211222211211112122212211112111122122121122222212211212112121111111111", "positions_angstrom": [[6.169, 8.598, 8.471], [0.112, 0.034, 12.018], [0.509, 5.267, 10.642], [9.454, 9.957, 10.996], [7.99, 6.099, 11.956], [3.147, 6.063, 6.712], [3.248, 5.04, 10.461], [7.966, 6.501, 5.969], [5.36, 8.361, 9.859], [3.13, 1.934, 13.725], [8.36, 8.144, 15.153], [3.481, 0.656, 8.132], [3.708, 5.915, 13.273], [1.668, 5.991, 7.402], [5.913, 10.209, 11.826], [1.436, 3.488, 6.103], [8.017, 1.397, 12.768], [7.189, -0.021, 12.817], [7.749, 8.847, 8.663], [8.897, 6.406, 18.16], [5.149, 1.398, 10.089], [2.07, 7.17, 11.487], [9.06, 3.06, 6.449], [9.16, 4.525, 7.093], [2.323, 1.757, 8.32], [9.968, 4.093, 10.984], [3.13, 7.318, 12.681], [1.972, 5.947, 10.372], [2.502, 4.258, 5.09], [5.231, 5.897, 5.312], [8.74, 7.785, 9.43], [9.056, 6.559, 13.071], [0.892, 1.212, 8.841], [1.892, 6.64, 8.882], [4.85, 9.2, 11.159], [9.321, 6.983, 14.625], [6.396, 6.218, 6.456], [3.515, 4.948, 14.573], [6.425, 4.864, 7.393], [9.197, 1.808, 7.482], [10.424, 3.221, 12.261], [5.918, 7.503, 7.312], [6.14, 3.351, 6.816], [2.119, 2.193, 6.767], [5.834, 2.175, 7.886], [2.802, 2.291, 9.835], [3.899, 4.96, 5.74], [4.5, 8.057, 12.218], [10.445, 3.09, 5.508], [4.702, 3.563, 6.067], [2.333, 5.546, 15.484], [3.497, 10.132, 10.864], [9.79, 3.163, 9.659], [8.476, 4.662, 11.311], [6.551, 5.972, 12.596], [3.671, 1.259, 10.779], [3.809, 1.886, 12.241], [9.096, 0.658, 9.95], [7.493, 2.953, 5.934], [0.329, 7.585, 14.506], [7.953, 7.036, 10.608], [9.916, 8.674, 10.121], [6.598, 10.21, 14.298], [9.209, 6.753, 8.3], [0.376, 6.528, 6.482], [5.028, 0.92, 8.55], [8.278, 9.496, 12.032], [9.854, 1.72, 8.965], [5.696, 10.062, 8.05], [9.309, 6.097, 6.852], [1.32, 4.409, 7.463], [8.97, 5.099, 17.152], [7.25, 9.989, 20.982], [6.595, 1.966, 16.568], [1.996, 2.253, 22.748], [5.5, 3.625, 21.273], [6.997, 9.408, 17.053], [0.096, 8.553, 17.004], [3.752, 6.208, 22.375], [1.822, 3.617, 19.154], [2.0, 3.623, 21.275], [5.46, 4.589, 17.325], [8.999, 8.875, 21.275], [5.904, 0.92, 18.931], [5.502, 5.063, 22.799], [7.406, 2.195, 18.509], [1.801, 7.702, 16.012], [7.248, 7.463, 20.791], [0.252, 6.21, 22.375], [0.247, 7.462, 20.791], [8.999, 7.504, 22.748], [4.135, 0.294, 17.264], [2.422, 0.99, 16.458], [5.501, 10.313, 22.798], [9.967, 1.588, 13.258], [2.013, 1.062, 18.452], [8.962, 8.762, 19.142], [9.15, 1.097, 17.78], [1.997, 7.503, 22.75], [1.219, 2.592, 16.569], [1.999, 8.874, 21.277], [7.251, 6.21, 22.374], [3.744, 7.462, 20.792], [4.927, 4.911, 15.353], [0.25, 0.96, 22.373], [0.25, 9.988, 20.985], [0.208, 2.337, 18.504], [6.168, 6.493, 17.485], [3.793, 5.49, 18.133], [1.791, 9.791, 15.734], [0.246, 2.212, 20.789], [3.752, 3.062, 17.184], [2.619, 8.238, 13.892], [0.119, 7.588, 18.716], [7.188, 7.877, 18.524], [9.0, 10.313, 22.799], [3.743, 2.212, 20.789], [2.039, 4.438, 17.363], [0.251, 4.739, 20.986], [2.0, 10.312, 22.799], [3.67, 7.947, 16.654], [5.497, 2.255, 22.744], [1.425, 6.438, 17.64], [3.729, 7.467, 18.586], [2.002, 5.062, 22.8], [3.75, 0.961, 22.373], [8.997, 2.255, 22.744], [3.75, 4.738, 20.985], [5.497, 7.504, 22.747], [9.0, 3.626, 21.273], [7.596, 4.21, 17.285], [7.25, 0.961, 22.372], [3.749, 9.988, 20.985], [10.342, 4.287, 17.469], [9.006, 3.198, 19.271], [5.499, 8.876, 21.274], [4.133, 1.769, 18.784], [7.245, 2.214, 20.788], [5.589, 3.438, 19.043], [5.776, 0.336, 16.141], [9.001, 5.063, 22.799], [5.394, 8.482, 19.164], [7.251, 4.74, 20.983], [2.022, 8.442, 19.152], [1.63, 1.309, 13.736], [5.29, 4.224, 11.353], [9.816, 0.274, 14.742], [3.986, 1.169, 14.856], [5.905, 7.418, 14.82], [9.044, 9.85, 16.474], [3.097, 3.519, 13.98], [9.15, 5.673, 15.599], [0.954, 9.581, 13.838]]}, "run_times": ["melt and quench of 2 cells with the learned potential PET-MAD, 64 runs (153 atoms): 2,117 to 4,718 s each on 4 vCPUs (AMD EPYC, Intel Xeon).", "r²SCAN relaxation, 128 runs (153 atoms): 93 to 873 s each on 16 vCPUs (AMD EPYC, Intel Xeon).", "HSE06 single point, 4 runs (153 atoms): 339 to 853 s each on 16 vCPUs (AMD EPYC, Intel Xeon)."]}